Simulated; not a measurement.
{"formula": "Sr2YPtO6", "space_group": "Fm-3m", "property": "orbital make-up of the electronic states", "method": {"name": "r²SCAN, with Löwdin's projections of the states", "program": "our DFT code", "known_error": "In our tests on 61 crystals, our DFT code and VASP agreed within 0.05 eV on a centre and 1 point on a share nine times in ten, but another choice of orbitals often changes a share by 10 to 60% of itself, and typically moves a centre by 0.1 eV, or by 0.3 for an early metal's d and 0.7 for a metal's p."}, "notes": ["Our DFT code projects the states on free atoms' orbitals, made orthogonal by Löwdin's method, and our own script averages over energy, so counts and shares are approximate.", "A shell's centre is the mean energy of the middle 80% of its filled states, over all its element's atoms, and its marks are the means around their 10% and 90% points. Its count includes its share of the bonds, so a formally empty shell has one too.", "What a shell has below the lowest energy that is counted, as in the 2s bands of N, O and F, is left out, so its count can be short.", "Energies are from the Fermi level, and states are counted down to −12 eV. A shell may have gaps between its marks, so its centre is a mean and needn't be a level. Weight in a distant band can pull a mark far out, and the centre too.", "Densities of states are of both spins, and are converged to about 5%, except beside narrow peaks and in dips. Those at the Fermi level are averaged over about 0.1 eV, so beside a steep edge they take in its tail.", "The rest of the states lies in shells that aren't named, such as most elements' outer s, or in no orbital, as between the atoms. Most metals' empty p shells aren't projected on, so their neighbours' counts and shares take in part of that weight.", "The empty d shell of Sr is projected on for the shares, and not for the counts.", "The d shells of Sr and Y are wide enough to take in part of the neighbours' states, so their weight in the filled states and at the Fermi level can be too high.", "These states are calculated without spin–orbit coupling, which would split Pt 5d.", "The remaining notes are on the crystal's structure and ground state.", "Without a U, r²SCAN can turn an insulating oxide or halide with moments into a metal.", "The magnetic orders were compared without spin–orbit coupling, which is strong on Pt, and can change which is lowest.", "r²SCAN can give a metal moments that are too large, or that the real one lacks, and can choose the wrong order."], "caution": "The crystal's structure or ground state is in some doubt; see the notes after the results.", "structure": {"cell": {"a": 8.238}, "sites": [["Sr", "8c", 0.25, 0.25, 0.25], ["Y", "4a", 0, 0, 0], ["Pt", "4b", 0.5, 0.5, 0.5], ["O", "24e", 0.263, 0, 0]], "relaxed_in": "r²SCAN", "starting_structure": "a calculated one from the Alexandria database"}, "values": {"filled_shells": {"Y 4d": {"electrons_per_atom": 1.4, "centre_eV": -3.25, "lower_mark_eV": -6.1, "upper_mark_eV": -1.3}, "Pt 5d": {"electrons_per_atom": 7.2, "centre_eV": -4.59, "lower_mark_eV": -6.4, "upper_mark_eV": -0.3}, "O 2p": {"electrons_per_atom": 5.0, "centre_eV": -2.72, "lower_mark_eV": -5.8, "upper_mark_eV": -0.9}}, "states_at_the_fermi_level_per_eV_per_atom": 0.38, "mean_states_per_eV_per_atom_in_ranges_from_the_fermi_level": {"−1.5 to 0 eV": 0.58, "−0.3 to 0 eV": 0.58, "0 to 0.3 eV": 0.28, "0 to 1.5 eV": 0.067}, "shares_at_the_fermi_level_percent": {"O 2p": 55, "Pt 5d": 39, "Sr 4d": 4, "Y 4d": 1, "the rest": 2}, "states_at_the_fermi_level_per_eV_per_atom_of_its_element": {"Sr 4d": 0.07, "Y 4d": 0.023, "Pt 5d": 1.46, "O 2p": 0.35}}, "ground_state": {"method": "r²SCAN", "program": "our DFT code", "energy_above_hull_meV_per_atom": 33, "magnetic_order": "ferromagnetic"}, "repeats": [{"of": "the analysis of the shells", "report": ["Our own script projected VASP's r²SCAN states of our DFT code's structure on free atoms' orbitals, made orthogonal by Löwdin's method, so counts and shares are approximate.", "Filled states per atom, of the shells that this analysis covers, with their centre, and in brackets their mean energies around the 10% and the 90% mark: Y 4d, 1.4 electrons at −3.23 eV (−6.11 to −1.32); Pt 5d, 7.2 electrons at −4.59 eV (−6.35 to −0.34); O 2p, 5.0 electrons at −2.70 eV (−5.77 to −0.85).", "Energies are from the Fermi level, and states are counted down to −12 eV. A shell may have gaps between its marks, and a little weight in a distant band can pull either one far out. The d shell of Y is wide enough to take in part of its neighbours' states, so its count can be too high."]}, {"of": "the analysis of the Fermi level", "report": ["Our own script projected VASP's r²SCAN states of our DFT code's structure on free atoms' orbitals, made orthogonal by Löwdin's method, so counts and shares are approximate.", "States at the Fermi level, per eV and per atom of each element: Sr 4d 0.070, Y 4d 0.023, Pt 5d 1.472 and O 2p 0.353. So the states there are 4% Sr 4d, 1% Y 4d, 38% Pt 5d, 55% O 2p and 2% in other orbitals. The d shell of Sr is wide enough to take in part of its neighbours' states, so its share can be too high.", "All the states, of both spins, per eV and atom: 0.384 at the Fermi level. Below it they average 0.579 over 0.3 eV and 0.586 over 1.5 eV, and above it 0.284 and 0.067.", "Within 1.5 eV of the Fermi level, and averaged over about 0.1 eV, that density is highest (0.76) at the lower end of that range. It is lowest (0.000) at the upper end of that range."]}], "notes_on_the_results": {"notes": ["Within 1.5 eV of the Fermi level the density of states, per eV and atom and averaged over about 0.1 eV, is highest (0.74) at the lower end of that range. Within 1.5 eV of the Fermi level it is lowest (0.000) at the upper end of that range.", "The remaining notes are on the crystal's structure and ground state.", "The crystal lies 33 meV per atom above another structure of this formula, one from Alexandria in space group P2_1/c.", "The Pt ions lie on a symmetry axis and, by a rough count from the net moment, may have their d level partly filled. Uniform strains that split it led to no clearly lower state, but no run started from a Jahn–Teller distortion that alternates from ion to ion. So r²SCAN could have missed a gap that needs such a distortion, or an order of the orbitals or charges.", "Spin–orbit coupling takes the ground state's largest spin moment from 0.35 to 0.06 μB."]}, "run_times": {"this_property": ["Our DFT code, r²SCAN single point with density of states, 2 runs (10 atoms, 8×8×8 k-mesh, 14×14×14 k-mesh for the density of states, spin-polarised): 19 to 20 s each on 16 vCPUs (Intel Xeon).", "Of these, the runs added for the analysis of the shells (methods run: r²SCAN) used 5.1 vCPU-minutes.", "Of these, the runs added for the analysis of the Fermi level (methods run: r²SCAN) used 5.3 vCPU-minutes.", "A calculation may also rest on runs that weren't added for it."]}}